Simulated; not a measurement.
{"title": "A matched pair for the selective deposition of Ru: RuCp₂, with hexyne as the inhibitor, on TiN(100) and on Si₃N₄", "precursor": "RuCp₂ [bis(cyclopentadienyl)ruthenium]", "inhibitor": "hexyne [3-hexyne]", "co-reactant": "H₂ [hydrogen]", "series": ["Selective deposition: each precursor, after hexyne [3-hexyne], on two surfaces. The first is bare TiN(100), and the second is amorphous Si₃N₄ with 4.3 NH₂ and 4.3 NH per nm²", "Selective deposition: RuCp₂ [bis(cyclopentadienyl)ruthenium], after each inhibitor, on two surfaces. The first is bare TiN(100), and the second is amorphous Si₃N₄ with 4.3 NH₂ and 4.3 NH per nm²"], "method": "Plane-wave PAW DFT, on periodic slabs. Learned potentials quenched any glass and proposed the poses and paths, and r²SCAN+rVV10 refined the lowest, so it gives the structures, bond lengths and charges. The other functionals' energies are single points on those structures, with hybrids only where the slab has a gap. A lower pose or path may exist, and only a few sorts of first reaction were searched. On a layer those were up to three sorts at what is left of the surface, and one attack on the inhibitor.", "known_errors": "Such calculations failed our test of whether they predict a measured selectivity. A kinetic rule, which we fixed beforehand, turned their energies into a call of growth on one surface, on the other, or with no selectivity. It was right for 22 of 50 published cases (44%), where always saying “no selectivity” is right for 25. Of the 25 selective cases it got 6 and had 3 backwards, and it called 9 of the other 25 selective. Where all the functionals agreed it was right for 19 of 38. On 24 further cases it got 11, as does that same guess. This tests the slabs, the energies and that rule together, and says nothing of any one energy's accuracy. The simpler comparisons of rates that are given here weren't tested themselves, and neither they nor the methods' agreement should be read as a forecast of whether or where a film grows. Each surface is one small, ideal patch, which is taken to stay as it is. A rate is that of the most reactive site that was found, however scarce, so a face with few such sites can seem as reactive as one with many. Steps, grain boundaries, dirt, later reactions, the precursor's decomposition in the gas and the growth of nuclei are left out, so a ratio of first steps' rates isn't a film's selectivity. This method's transition states missed our check against measurements: r²SCAN+rVV10 put 18 of 19, mostly of small molecules on silicon and metals, lower against the gas than experiments do, and was off by 0.38 eV on average (76% of their mean size, or 3.7 decades in a rate at 250 °C), and rev-vdW-DF2 by 0.30 eV (59%). A second check judged r²SCAN+rVV10's mean errors by pass marks that we fixed beforehand. Its measurements are mostly of small molecules, and its desorptions mostly of weakly bound ones, near 200 K. The 55 free-energy barriers to desorption from metals were 22% off, mostly too high, which passes, but is no better than guessing one value for all (rev-vdW-DF2 was 30% off, mostly too low, and misses). Without Au and Ag r²SCAN+rVV10's error is 32%, which would miss. The 31 on bare oxides and graphite were 18% off, which passes (rev-vdW-DF2 was 29% off, and misses). The 20 prefactors of desorption were 1.5 decades off, mostly too high, which only just passes, but is no better than guessing one value for all. The 16 free-energy barriers to a first reaction on metals were 26% off, mostly too low, which misses (rev-vdW-DF2 was 26% off, mostly too low, and misses). The 14 free-energy barriers to a layer's decomposition on metals were 51% off, mostly too high, which misses, and is no better than guessing one value for all (rev-vdW-DF2 was 50% off, and misses). The worst was four times too high, in a perfect layer that left its fragments no free site, and 3 more layers gave no value. The 10 chances that a precursor reacts at a collision were 4.2 decades off, too high in 8, which misses, and is no better than guessing one value for all (rev-vdW-DF2 was 4.0 decades off, too high in 8, and misses). About half of those references are our estimates from the dose that saturates a face, whereas the calculation is for its best site. The 12 chances that H₂ or CH₄ reacts at a collision with a metal were 1.6 decades off, too high in 12, which passes (rev-vdW-DF2 was 1.0 decades off, too high in 10, and passes). The 43 full layers' densities were 27% off, which misses. On metals the outcome was right for 42 of 43 molecules that react on heating, and 18 of 27 that leave whole, which misses. Another 5 of its slowest cases hadn't ended. No rate was checked for a precursor of Mo, Ru or Hf, on a native oxide, or for any precursor on a layer. The Si₃N₄ slab isn't in its lowest form. The values here count from the slab as it was prepared, unless they say otherwise.", "definitions": "Energies are electronic ones, in eV, with no zero-point term. A binding energy, a top and a reaction energy count from the surface and the molecule apart, and are negative where they lie lower. A reaction's top is its highest saddle, or what stands in for one, and its products may lie higher still. Its barrier is that top above the whole molecule's bound state, as it's given. No barrier was searched between that state and the gas or a path's start, so the desorption barrier is taken as the binding's size. A reaction's values are those of the site where its path was followed, and its product may lie lower at another. A table of the fastest reaction's rates takes each method's own fastest at each temperature. But on a layer each reaction's way in from the gas was followed too, and gives the top where it's the harder step. A layer's loss counts from the intact layer, with any co-reactant apart. It's that of one of the better-held molecules, so a weaker one may go sooner, and the last ones later. A method that has no value for it is given r²SCAN+rVV10's in the fates. Those and the uptakes are a freshly dosed layer's, before any co-reactant. A star marks what is bound to the surface, and ·H a molecule or ligand that has taken up a hydrogen.", "rates": {"about": "Rates are by transition-state theory, from each named method's energies on r²SCAN+rVV10's structures, with a value for each temperature. The spread is the range of the methods' logarithms. rev-vdW-DF2 and optB88-vdW are close kin, so their agreement shows little. Gases are ideal, with their translation, rigid rotation, symmetry number and spin. Calculated vibrations are r²SCAN+rVV10's harmonic ones, of the whole molecule and of the surface's light atoms that it engages. A small imaginary one counts as real, and any under 50 cm⁻¹ is raised to that. Estimated vibrations come from a rule of ours, which turns a gas's rigid motions into soft vibrations and is fitted to calculated ones, so their prefactors are only typical ones. On 919 calculated states, most of them outside that fit, it misses the free energy's thermal part by 12% on average (about 13-fold in a rate at 280 °C), and by far more with bulky ligands, so it's shifted to match a like calculated state where there is one. For a bulky precursor that is bonded or reacting on an insulator's layer, that shift instead comes from fits of ours to how tightly its structure is held, made on about 4,000 calculated states. With each face left out in turn, they miss those states' thermal part by 5% on average (about threefold in a rate at 250 °C). They're less sure in the most crowded states, and at a top that is no saddle. On a conductor's layer the same fits are used, and are less sure, since they were made on insulators. They're corrected there by half of their mean miss on the clean face, for that precursor or else for others. Every site is taken to cover 0.2 nm², to match the calculated one, to ignore its neighbours and to trap each molecule that strikes it while it's empty. Desorption follows from that by detailed balance. “At once” marks a constant over kT/h, about 10¹³ s⁻¹, where this theory fails and no spread is given. A reaction's rate is how fast an unreacted site is converted for good, if that were its only reaction. A product can fall back until its by-product leaves, or until a further step uses it up, which is assumed to take a second. Only the time that a site spends unreacted is counted, so a rate can exceed that step's. A layer's group that leaves as a molecule counts as lost only once it's in the gas. An H atom that splits off an arriving molecule on a metal is assumed not to return. The rate includes the wait for a molecule, so it can't exceed the collisions, and methods that all reach that limit may still differ on the barrier. Tunnelling, other conformers and a weakly bound molecule's free gliding are left out, so the spread isn't the whole error. These are single steps on an ideal face, and not rates of growth.", "celsius": [150, 250, 350], "pressures_Pa": {"precursor": 10, "inhibitor": 100, "co-reactant": 100}}, "surfaces": {"TiN(100)": {"is": "bare TiN(100)", "work_function_eV": {"r²SCAN+rVV10": 2.79}}, "Si₃N₄": {"is": "amorphous Si₃N₄ with 4.3 NH₂ and 4.3 NH per nm²", "note": "This is one patch of 1.2 nm² of one glass, whose sites differ from each other and from other patches'. Its top has tetrahedra that share an edge, which may be unusually reactive.", "slab's_band_edges_from_the_vacuum_eV": {"r²SCAN+rVV10": {"highest_filled": -4.53, "lowest_empty": -0.76}, "HSE06-D3(BJ)": {"highest_filled": -5.15, "lowest_empty": -0.75}}}}, "precursor_on_the_clean_surfaces": {"Si₃N₄": {"cell": "1.16 nm², 105 atoms before the gas, 1×1 k-points and 510 eV", "whole_molecule": {"held_by": "no bond or hydrogen bond, going by distances", "shortest_distances_Å": {"its Ru to the face's H": 2.95}, "bader_charge_of_the_bound_molecule_e": 0.0, "binding_energy_eV": {"r²SCAN+rVV10": -0.82, "rev-vdW-DF2": -0.7, "optB88-vdW": -0.9, "HSE06-D3(BJ)": -0.89, "ωB97M-V": -0.9, "spread": "0.20 eV (24%)"}, "vibrations": "calculated", "desorption": {"log10_prefactor_per_second_at_250_C": 16.5, "log10_rate_constant_per_second": {"r²SCAN+rVV10": [8.2, 9.8, 10.9], "rev-vdW-DF2": [9.6, 10.9, 11.8], "optB88-vdW": [7.2, 9.0, 10.2], "HSE06-D3(BJ)": [7.3, 9.1, 10.2], "ωB97M-V": [7.2, 9.0, 10.2], "spread": [2.4, 1.9, 1.6]}}}, "fastest_reaction_by_r²SCAN+rVV10_at_250_C": {"equation": "N–H* + RuCp₂ → N–Ru(C₅H₅)* + CpH", "sort": "exchange of its C₅H₅ with the face's N–H", "lengths_at_its_top_Å": {"N–H, parting": 1.48, "H–C, forming": 1.27, "Ru–N, forming": 2.16}, "barrier_eV": {"r²SCAN+rVV10": 2.57, "rev-vdW-DF2": 2.42, "optB88-vdW": 2.37, "HSE06-D3(BJ)": 2.75, "ωB97M-V": 3.02, "spread": "0.65 eV (25%)"}, "top_eV": {"r²SCAN+rVV10": 1.76, "rev-vdW-DF2": 1.72, "optB88-vdW": 1.47, "HSE06-D3(BJ)": 1.86, "ωB97M-V": 2.13, "spread": "0.66 eV (37%)"}, "reaction_energy_with_the_by_product_in_the_gas_eV": {"r²SCAN+rVV10": 1.96, "rev-vdW-DF2": 1.85, "optB88-vdW": 1.65, "HSE06-D3(BJ)": 1.93, "ωB97M-V": 2.05, "spread": "0.40 eV (20%)"}, "desorption_barrier_of_the_by_product_eV": {"r²SCAN+rVV10": 0.98, "rev-vdW-DF2": 0.87, "optB88-vdW": 0.92, "HSE06-D3(BJ)": 0.82, "ωB97M-V": 0.84, "spread": "0.16 eV (16%)"}, "vibrations": "calculated", "log10_prefactor_per_second_at_250_C": 12.0}, "log10_rate_of_the_fastest_reaction_per_site_per_second": {"r²SCAN+rVV10": [-21.0, -17.1, -14.4], "rev-vdW-DF2": [-20.6, -16.8, -14.1], "optB88-vdW": [-17.6, -14.3, -12.1], "HSE06-D3(BJ)": [-22.2, -18.1, -15.2], "ωB97M-V": [-25.4, -20.6, -17.4], "spread": [7.8, 6.3, 5.3]}}}, "inhibitor_on_the_clean_surfaces": {"TiN(100)": {"cell": "1.16 nm², 104 atoms before the gas, 3×3 k-points and 510 eV", "whole_molecule": {"held_by": "2 bonds between its C and the face's Ti", "shortest_distances_Å": {"its C to the face's Ti": 2.04}, "its_most_stretched_bond": "C–C, by 9%", "bader_charge_of_the_bound_molecule_e": -0.81, "binding_energy_eV": {"r²SCAN+rVV10": -1.14, "rev-vdW-DF2": -0.75, "optB88-vdW": -0.95, "spread": "0.39 eV (34%)"}, "vibrations": "calculated", "desorption": {"log10_prefactor_per_second_at_250_C": 17.9, "log10_rate_constant_per_second": {"r²SCAN+rVV10": [4.8, 7.4, 9.0], "rev-vdW-DF2": [9.4, 11.1, 12.2], "optB88-vdW": [7.0, 9.1, 10.5], "spread": [4.6, 3.7, 3.2]}}}, "fastest_reaction_by_r²SCAN+rVV10_at_250_C": {"equation": "hexyne → C₆H₉* + H*, by C–H scission, on the face's metal atoms", "doubts": ["Some of these results are doubtful; see the notes after them."], "sort": "scission of one of its C–H bonds on the face's metal atoms", "lengths_at_its_top_Å": {"C–H, parting": 1.64}, "bader_charge_of_the_gas's_atoms_at_its_end_e": -1.1, "barrier_eV": {"r²SCAN+rVV10": 1.34, "rev-vdW-DF2": 1.21, "optB88-vdW": 1.23, "spread": "0.13 eV (10%)"}, "top_eV": {"r²SCAN+rVV10": 0.21, "rev-vdW-DF2": 0.46, "optB88-vdW": 0.28, "spread": "0.25 eV (119%)"}, "reaction_energy_eV": {"r²SCAN+rVV10": -0.83, "rev-vdW-DF2": -0.46, "optB88-vdW": -0.69, "spread": "0.37 eV (45%)"}, "vibrations": "calculated", "log10_prefactor_per_second_at_250_C": 13.6, "notes_on_the_results": {"doubts": ["By r²SCAN+rVV10 at 250 °C its H could return within a second, so its rate holds only if that H is carried off.", "Its reaction energy is that of a lower form of the product, to which no way was calculated."]}}, "log10_rate_of_the_fastest_reaction_per_site_per_second": {"r²SCAN+rVV10": [-0.8, 0.0, 0.2], "rev-vdW-DF2": [-3.1, -2.4, -1.8], "optB88-vdW": [-1.0, -0.6, -0.4], "spread": [2.3, 2.4, 2.0]}, "other_reactions": [{"equation": "hexyne → C₆H₁₀*, with new covalent bonds", "r²SCAN+rVV10": {"top_eV": -0.08, "reaction_energy_eV": -0.85}, "notes_on_the_results": {"doubts": ["At 250 °C its product mostly falls back."]}}, {"equation": "hexyne → C₆H₉* + H*, by C–H scission, with the H going to the face's N", "r²SCAN+rVV10": {"top_eV": 0.12, "reaction_energy_eV": -0.33}, "notes_on_the_results": {"doubts": ["At 250 °C its product mostly falls back."]}}]}, "Si₃N₄": {"cell": "1.16 nm², 105 atoms before the gas, 1×1 k-points and 510 eV", "whole_molecule": {"held_by": "no bond or hydrogen bond, going by distances", "shortest_distances_Å": {"its C to the face's H": 2.4}, "bader_charge_of_the_bound_molecule_e": 0.0, "binding_energy_eV": {"r²SCAN+rVV10": -0.74, "rev-vdW-DF2": -0.69, "optB88-vdW": -0.89, "HSE06-D3(BJ)": -0.83, "ωB97M-V": -0.82, "spread": "0.20 eV (27%)"}, "vibrations": "calculated", "desorption": {"log10_prefactor_per_second_at_250_C": 16.9, "log10_rate_constant_per_second": {"r²SCAN+rVV10": [9.3, 10.7, 11.7], "rev-vdW-DF2": [9.9, 11.2, 12.1], "optB88-vdW": [7.5, 9.3, 10.5], "HSE06-D3(BJ)": [8.3, 9.9, 11.0], "ωB97M-V": [8.4, 10.0, 11.1], "spread": [2.4, 1.9, 1.6]}}}, "fastest_reaction_by_r²SCAN+rVV10_at_250_C": {"equation": "N–H* + hexyne → N–(hexyne·H)*", "doubts": ["Some of these results are doubtful; see the notes after them."], "sort": "addition of the face's N–H across its C≡C bond", "lengths_at_its_top_Å": {"N–H, parting": 1.05, "H–C, forming": 1.93, "C–N, forming": 1.87}, "bader_charge_of_the_gas's_atoms_at_its_end_e": 0.39, "barrier_eV": {"r²SCAN+rVV10": 1.89, "rev-vdW-DF2": 1.79, "optB88-vdW": 1.88, "HSE06-D3(BJ)": 1.98, "ωB97M-V": 2.16, "spread": "0.37 eV (20%)"}, "top_eV": {"r²SCAN+rVV10": 1.15, "rev-vdW-DF2": 1.1, "optB88-vdW": 0.99, "HSE06-D3(BJ)": 1.15, "ωB97M-V": 1.34, "spread": "0.35 eV (30%)"}, "reaction_energy_eV": {"r²SCAN+rVV10": -1.73, "rev-vdW-DF2": -1.67, "optB88-vdW": -1.76, "HSE06-D3(BJ)": -1.84, "ωB97M-V": -1.67, "spread": "0.17 eV (10%)"}, "vibrations": "calculated", "log10_prefactor_per_second_at_250_C": 11.1, "notes_on_the_results": {"doubts": ["Its reaction energy is that of a lower form of the product, to which no way was calculated."]}}, "log10_rate_of_the_fastest_reaction_per_site_per_second": {"r²SCAN+rVV10": [-15.0, -12.3, -10.4], "rev-vdW-DF2": [-14.4, -11.8, -10.0], "optB88-vdW": [-13.1, -10.7, -9.0], "HSE06-D3(BJ)": [-15.0, -12.3, -10.4], "ωB97M-V": [-17.3, -14.0, -11.8], "spread": [4.2, 3.3, 2.8]}, "other_reactions": [{"equation": "hexyne → C₆H₁₀*, with new covalent bonds", "doubts": ["Some of these results are doubtful; see the notes after them."], "r²SCAN+rVV10": {"top_eV": 1.26, "reaction_energy_eV": -1.77}, "notes_on_the_results": {"doubts": ["Bonds changed as its surface was relaxed, so that may differ from its description.", "Its reaction energy is that of a lower form of the product, to which no way was calculated."]}}]}}, "inhibitor_layers": {"TiN(100)": {"form": "a layer of C₆H₉ from hexyne, held by C–Ti bonds (hexyne → C₆H₉* + ½ H₂)", "doubts": ["Some of these results are doubtful; see the notes after them."], "molecules_in_the_cell": 5, "molecules_per_nm2": 2.8, "height_Å": 5.1, "bonds_to_the_face": {"C–Ti": {"for_each_molecule": 2.0, "mean_Å": 2.38}}, "share_of_the_face_hidden_from_above": 0.89, "widest_opening_from_above_Å": 1.5, "widest_opening_with_one_missing_Å": 4.6, "energy_of_adding_the_first_eV": {"r²SCAN+rVV10": -0.92, "rev-vdW-DF2": -0.7, "optB88-vdW": -0.86, "spread": "0.22 eV (24%)"}, "notes_on_the_results": {"doubts": ["The program warned of the cell with 1 molecule (density in vacuum).", "The program warned of the cell with 2 molecules (density in vacuum).", "The program warned of the cell with 3 molecules (density in vacuum).", "The program warned of the cell with 4 molecules (density in vacuum).", "The program warned of the cell with 5 molecules (density in vacuum).", "The program warned of the cell with 6 molecules (density in vacuum).", "The program warned of the layer with a hole (density in vacuum)."]}}, "Si₃N₄": {"no_layer": "No layer was built, since by r²SCAN+rVV10 the whole molecule leaves within a second even at 100 °C, and no reaction that was found would leave a lasting product within an hour at 1 kPa and up to 400 °C."}}, "precursor_on_a_full_layer": {"TiN(100)": {"cell": "1.78 nm², with 235 atoms in the slab and its layer, 2×2 k-points and a cutoff of 510 eV", "not_searched": ["No attack on the inhibitor was searched, since none of the usual sorts suits it and this precursor.", "The clean face's reaction RuCp₂ → Ru(C₅H₅)* + C₅H₅* wasn't searched here."], "whole_molecule": {"held_by": "no bond or hydrogen bond, going by distances", "shortest_distances_Å": {"its H to an inhibitor's C": 2.65}, "height_of_its_Ru_above_the_undisturbed_layer's_highest_heavy_atom_Å": 1.6, "bader_charge_of_the_bound_molecule_e": 0.01, "binding_energy_eV": {"r²SCAN+rVV10": -0.67, "rev-vdW-DF2": -0.55, "optB88-vdW": -0.78, "spread": "0.23 eV (34%)"}, "vibrations": "estimated", "desorption": {"log10_prefactor_per_second_at_250_C": 16.3, "log10_rate_constant_per_second": {"r²SCAN+rVV10": [9.7, 11.0, 11.8], "rev-vdW-DF2": [11.0, 12.1, 12.7], "optB88-vdW": [8.4, 9.9, 10.9], "spread": [2.6, 2.2, 1.8]}}}, "fastest_reaction_by_r²SCAN+rVV10_at_250_C": {"equation": "RuCp₂ → C₁₀H₉Ru* + H*, by C–H scission, on the face's metal atoms", "doubts": ["Its way in between the inhibitors wasn't followed all the way from the gas, and may have a higher point.", "Some of these results are doubtful; see the notes after them."], "sort": "scission of one of its C–H bonds on the face's metal atoms", "lengths_at_its_top_Å": {"C–H, parting": 1.66}, "barrier_eV": {"r²SCAN+rVV10": 2.9, "rev-vdW-DF2": 2.99, "optB88-vdW": 2.98, "spread": "0.09 eV (3%)"}, "vibrations": "estimated", "log10_prefactor_per_second_at_250_C": 11.1, "notes_on_the_results": {"doubts": ["By r²SCAN+rVV10 at 250 °C its H could return within a second, so its rate holds only if that H is carried off.", "Its saddle wasn't followed down to the reactants and the products."]}}, "log10_rate_of_the_fastest_reaction_per_site_per_second": {"r²SCAN+rVV10": [-27.0, -22.1, -18.7], "rev-vdW-DF2": [-29.5, -24.1, -20.4], "optB88-vdW": [-26.6, -21.8, -18.5], "spread": [2.9, 2.3, 1.9]}, "other_reactions": [{"equation": "RuCp₂ → C₁₀H₉Ru* + H*, by C–H scission, with the H going to the face's N", "doubts": ["Some of these results are doubtful; see the notes after them."], "notes_on_the_results": {"doubts": ["At 250 °C its product mostly falls back.", "Its saddle wasn't followed down to the reactants and the products."]}}]}}, "precursor_on_a_layer_with_one_molecule_missing": {"TiN(100)": {"cell": "1.78 nm², with 220 atoms in the slab and its layer, 2×2 k-points and a cutoff of 510 eV", "not_searched": ["No attack on the inhibitor was searched, since none of the usual sorts suits it and this precursor.", "The clean face's reaction RuCp₂ → Ru(C₅H₅)* + C₅H₅* wasn't searched here."], "whole_molecule": {"held_by": "no bond or hydrogen bond, going by distances", "shortest_distances_Å": {"its C to the face's Ti": 2.91}, "height_of_its_Ru_above_the_undisturbed_layer's_highest_heavy_atom_Å": 0.2, "bader_charge_of_the_bound_molecule_e": -0.01, "binding_energy_eV": {"r²SCAN+rVV10": -0.93, "rev-vdW-DF2": -0.77, "optB88-vdW": -1.04, "spread": "0.27 eV (29%)"}, "vibrations": "estimated", "desorption": {"log10_prefactor_per_second_at_250_C": 16.3, "log10_rate_constant_per_second": {"r²SCAN+rVV10": [6.5, 8.4, 9.6], "rev-vdW-DF2": [8.4, 9.9, 10.9], "optB88-vdW": [5.3, 7.4, 8.8], "spread": [3.1, 2.5, 2.1]}}}, "fastest_reaction_by_r²SCAN+rVV10_at_250_C": {"equation": "RuCp₂ → C₁₀H₉Ru* + H*, by C–H scission, on the face's metal atoms", "doubts": ["Some of these results are doubtful; see the notes after them."], "sort": "scission of one of its C–H bonds on the face's metal atoms", "lengths_at_its_top_Å": {"C–H, parting": 1.67}, "barrier_eV": {"r²SCAN+rVV10": 1.72, "rev-vdW-DF2": 1.78, "optB88-vdW": 1.73, "spread": "0.06 eV (3%)"}, "top_eV": {"r²SCAN+rVV10": 0.78, "rev-vdW-DF2": 1.0, "optB88-vdW": 0.69, "spread": "0.31 eV (40%)"}, "reaction_energy_eV": {"r²SCAN+rVV10": 0.05, "rev-vdW-DF2": 0.42, "optB88-vdW": 0.03, "spread": "0.39 eV"}, "vibrations": "estimated", "log10_prefactor_per_second_at_250_C": 11.7, "notes_on_the_results": {"doubts": ["By r²SCAN+rVV10 at 250 °C its H could return within a second, so its rate holds only if that H is carried off."]}}, "log10_rate_of_the_fastest_reaction_per_site_per_second": {"r²SCAN+rVV10": [-9.0, -7.4, -6.3], "rev-vdW-DF2": [-11.7, -9.6, -8.1], "optB88-vdW": [-8.0, -6.6, -5.6], "spread": [3.7, 3.0, 2.5]}, "other_reactions": [{"equation": "RuCp₂ → C₁₀H₉Ru* + H*, by C–H scission, with the H going to the face's N", "r²SCAN+rVV10": {"top_eV": 0.47, "reaction_energy_eV": 0.31}, "notes_on_the_results": {"doubts": ["At 250 °C its product mostly falls back."]}}]}}, "comparison": {"about": "These are calculated steps on ideal slabs, and no forecast of whether or where a film grows, even where the methods agree. A rule that we built on such steps called 22 of 50 published cases of selective deposition rightly (44%), where always saying “no selectivity” gets 25. What follows comes from the same states as the rates above. The precursor's uptake is how often an empty site gains it for at least a second. Where the bound molecule stays that long, every collision is assumed to count, less any that a calculated saddle before that state turns back. Otherwise it's the collisions times the chance of its likeliest reaction that leaves its central atom there. It has a range where a product can fall back or carry that atom off, or where the whole molecule, if it ignored its neighbours, would fill most sites but leaves within a second, as the further step that uses that state up takes a second or no time. Where r²SCAN+rVV10 has a by-product leave within that second, its calculated exit is the further step, and gives no range. By our own criterion the inhibitor stays where a lone molecule takes the layer's form within 100 s at 100 Pa, and then can't return to the gas within a second. A form that loses an H to a metal, or an acidic one to a bare metallic nitride's N or a metal's adsorbed O (whose hop to the metal is assumed), stays instead unless it's over 0.2 eV uphill in free energy, with that H adsorbed or gone as H₂ at 0.1 Pa, and always where we lack the H's energy. The layer is then taken to be complete, unless heat removes one of its molecules, or takes one over the top of a scission on a metal (other than a β hydrogen's), within a second, which may only thin it, and the precursor then has no rate. Nor has it where a form that wouldn't last crosses such a top, or loses one of two fragments other than H, sooner than it returns to the gas. Otherwise, where no form stays the surface is taken to be clean, though a few molecules may still break there, and where only another form does, whose layer wasn't calculated, the precursor has no rate. A layer is full by our own cut-off on what a further molecule gains, and a missing molecule's site is as it was before the inhibitor came. Further bonds, cross-links and reactions of a molecule's leftover ligands are left out, and only a few sorts of loss were searched. A form that has given off a by-product is assumed not to return, though on a hydroxylated oxide it might, by taking a neighbouring OH's proton.", "the_inhibitor's_fate": {"TiN(100)": {"note": "These leave out its decomposition, which has no calculated rate.", "r²SCAN+rVV10": ["stays unless it decomposes", "stays unless it decomposes", "stays unless it decomposes"], "rev-vdW-DF2": ["reacts too slowly to stay", "reacts too slowly to stay", "stays but may not fill its layer"], "optB88-vdW": ["stays unless it decomposes", "stays unless it decomposes", "stays unless it decomposes"]}, "Si₃N₄": {"r²SCAN+rVV10": ["reacts too slowly to stay", "reacts too slowly to stay", "reacts too slowly to stay"], "rev-vdW-DF2": ["reacts too slowly to stay", "reacts too slowly to stay", "reacts too slowly to stay"], "optB88-vdW": ["reacts too slowly to stay", "reacts too slowly to stay", "reacts too slowly to stay"], "HSE06-D3(BJ)": ["reacts too slowly to stay", "reacts too slowly to stay", "reacts too slowly to stay"], "ωB97M-V": ["reacts too slowly to stay", "reacts too slowly to stay", "reacts too slowly to stay"]}}, "log10_of_the_precursor's_uptake_on_TiN(100)_over_that_on_Si₃N₄": {"without the inhibitor": {"r²SCAN+rVV10": ["13.5 to 19.5", "11.1 to 16.0", "9.5 to 13.6"], "rev-vdW-DF2": ["12.0 to 16.9", "9.9 to 13.9", "8.4 to 11.8"], "optB88-vdW": ["10.8 to 15.2", "9.0 to 12.5", "7.7 to 10.7"], "spread": [4.3, 3.5, 2.9]}}, "at_250_C": {"the inhibitor": "By r²SCAN+rVV10, on TiN(100) the inhibitor stays unless it decomposes, and on Si₃N₄ it reacts too slowly to stay. On TiN(100) the layer's form lasts only if the H that it loses is carried off. On TiN(100) no rate is given for the layer's loss by heat or H₂. By rev-vdW-DF2, on TiN(100) it reacts too slowly to stay.", "without the inhibitor": "By r²SCAN+rVV10, on TiN(100) the precursor is taken up by reacting (RuCp₂ → C₁₀H₉Ru* + H*, by C–H scission, on the face's metal atoms), at about 10^-6 s⁻¹, or at about 10^-1 s⁻¹ if the product of another path (RuCp₂ → C₁₀H₉Ru* + H*, by C–H scission, with the H going to the face's N), which can fall back, is used up at once. On TiN(100) that holds only if the H that it loses doesn't return. On Si₃N₄ the precursor is taken up by reacting (N–H* + RuCp₂ → N–Ru(C₅H₅)* + CpH), at under 10^-10 s⁻¹. Its calculated uptake is at least tenfold faster on TiN(100) by all 3 methods."}}, "run_times": {"about": "Measured hours of all the calculations that this pair draws on, most of which other records share. A card is a GPU.", "programs": ["dft", "dft", "PET-MAD-S 1.6.0", "simple-dftd3 1.7"], "r²SCAN+rVV10": {"core_hours": 1409.21, "card_hours": 0.4}, "rev-vdW-DF2": {"core_hours": 142.22}, "optB88-vdW": {"core_hours": 143.83}, "HSE06-D3(BJ)": {"core_hours": 1.17, "card_hours": 0.1}, "ωB97M-V": {"core_hours": 2.1, "card_hours": 0.18}, "searches, and other runs": {"core_hours": 584.12, "card_hours": 0.22}}}